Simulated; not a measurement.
{"formula": "K6HgSe4", "space_group": "P6_3mc", "property": "relaxed structure and formation energy", "method": {"name": "r²SCAN+rVV10", "program": "dft"}, "notes": ["A learned potential took the relaxation's first steps, and DFT finished it. No distortion of lower symmetry was looked for, except any that an order of spins or orbitals brings, so the crystal may be unstable against one.", "The values with spin–orbit coupling rest on a further run, with no atom moved. All the others leave it out.", "The hull is built from a list of measured and predicted phases of these elements, in the same method. Most of those were relaxed by a learned potential and then loosely by DFT, which in a few left the potential's cell as it was.", "A label such as K1 counts that element's sites, in the structure's order.", "The formation energy is relative to bcc K, solid Hg and trigonal Se.", "Our list of phases has no other structure of this formula, so none was compared.", "The gap in r²SCAN+rVV10 is typically 20 to 30% too narrow, by our tests."], "structure": {"cell": {"a": 10.352, "c": 7.795}, "sites": [["K", "6c", 0.1495, 0.8505, 0], ["K", "6c", 0.4754, 0.5246, 0.3227], ["Hg", "2b", "1/3", "2/3", 0.6974], ["Se", "2b", "1/3", "2/3", 0.0481], ["Se", "6c", 0.1893, 0.8107, 0.5937]], "relaxed_in": "r²SCAN+rVV10", "before_relaxation": {"source": "a calculated one from the Materials Project", "space_group": "P6_3mc", "cell": {"a": 10.413, "c": 7.951}, "sites": [["K", "6c", 0.1494, 0.8506, 0], ["K", "6c", 0.4736, 0.5264, 0.3279], ["Hg", "2b", "1/3", "2/3", 0.7044], ["Se", "2b", "1/3", "2/3", 0.0502], ["Se", "6c", 0.1893, 0.8107, 0.6002]]}}, "values": {"formation_energy_eV_per_atom": -1.193, "energy_above_hull_meV_per_atom": 0, "cohesive_energy_eV_per_atom": 2.75, "band_gap_eV": 1.7, "gap_is_direct": true, "least_direct_gap_eV": 1.7, "density_g_per_cm3": 3.45, "volume_Å3_per_atom": 32.89, "magnetic_order": "none", "formation_energy_with_spin_orbit_eV_per_atom": -1.195, "band_gap_with_spin_orbit_eV": 1.63, "least_direct_gap_with_spin_orbit_eV": 1.63, "dimensions_of_bonding": 3, "is_polar": true, "nearest_neighbours_Å": {"Hg–Se": 2.71, "K–Se": 3.18}, "neighbours": {"K1": "4 Se (2 at 3.18, 1 at 3.25 and 1 at 3.32 Å) [KSe₄, with angles of 84, 106, 107 and 135°]", "K2": "6 Se at 3.32 to 3.85 Å, 1 Hg at 3.57 Å and 2 K at 3.64 Å [KSe₆ octahedron, uneven bonds, angles 72 to 98°]", "Hg": "4 Se (3 at 2.71 and 1 at 2.73 Å) [HgSe₄ tetrahedron]", "Se1": "1 Hg at 2.73 Å and 9 K (3 at 3.32, 3 at 3.33 and 3 at 3.85 Å)", "Se2": "1 Hg at 2.71 Å and 7 K at 3.18 to 3.57 Å"}, "lowest_mixture_of_other_formulas": [{"formula": "K2Se", "space_group": "Fm-3m", "share_of_atoms": 0.545, "formation_energy_eV_per_atom": -1.292, "structure_is_from": "the Materials Project"}, {"formula": "K2HgSe2", "space_group": "Pbam", "share_of_atoms": 0.455, "formation_energy_eV_per_atom": -0.997, "structure_is_from": "our own calculations"}], "energy_above_that_mixture_meV_per_atom": -35}, "measured": ["Measured: density 3.404 g/cm³ (hexagonal, X-ray density, X-ray diffraction).", "Measured: density 3.4 g/cm³ (hexagonal, directly measured density).", "Measured: density 3.404 g/cm³ (hexagonal, X-ray density)."], "notes_on_the_results": {"notes": ["The relaxed crystal is itself among the listed phases, one from the Materials Project, and the Materials Project or the COD lists a sample in its space group.", "No moments survive from a start with parallel spins.", "The band gap is direct, at Γ."], "on_the_method": {"known_error": "On compounds with a large volume per atom in our tests, it missed measured formation enthalpies by 0.06 eV per atom and volumes by 1.7% on average. Its competing phases and elements may have used any of our builds. Put on one zero, their energies agreed within 0.13 meV per atom in nine of ten, but about one magnetic run in fifty ended in another state."}}, "run_times": {"relaxation_and_ground_state": ["r²SCAN+rVV10 single point, 2 runs (22 atoms): 17 s (80 k-points) and 18 s (3×3×3 k-mesh, spin-polarised) on 16 vCPUs (AMD EPYC).", "r²SCAN+rVV10 single point (22 atoms, 12 k-points): 17 s on 4 vCPUs (AMD EPYC).", "r²SCAN+rVV10 relaxation (22 atoms, 3×3×3 k-mesh, 5 steps): 16 s on 16 vCPUs (AMD EPYC).", "r²SCAN+rVV10 single point with band energies (22 atoms, 3×3×3 k-mesh, bands at 24 k-points): 19 s on 16 vCPUs (AMD EPYC).", "r²SCAN+rVV10 single point with band energies (22 atoms, 3×3×3 k-mesh, bands at 3 k-points): 28 s on 4 vCPUs (AMD EPYC).", "r²SCAN+rVV10+SOC single point with band energies (22 atoms, 12 k-points, bands at 10 k-points): 37 s on 16 vCPUs (AMD EPYC).", "Together these used 32 vCPU-minutes."]}}